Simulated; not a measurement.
{"formula": "RbPa2SbS8", "space_group": "Cm", "property": "Mössbauer parameters", "of": {"nucleus": "121Sb"}, "method": {"name": "r²SCAN+rVV10", "program": "dft", "known_error": "In our tests its isomer shifts missed 16 measured ones by 0.5 mm/s on average, and its quadrupole couplings missed 83 measured ones of various elements, three of them Sb's, by 10% in the median."}, "notes": ["The parameters are for atoms at rest. Velocities are for the γ ray of 37.13 keV. The coupling is eQVzz, for the ground level's tabulated quadrupole moment Q of −543 mb (Stone, IAEA, INDC(NDS)-0833, 2021).", "The isomer shift is against InSb, from the density at the nucleus by a straight line that is fitted to the measured shifts of 16 sites. In our tests that line put InSb itself at +0.47 mm/s, and not at zero. How well it ranks similar crystals hasn't been tested.", "Spin–orbit coupling is left out, which can move the gradients at and beside Pa and Sb. In our tests it moved some heavy elements' by next to nothing, and Bi's in Bi₂Se₃ by over half.", "Where the asymmetry is near 1, the signs and Vzz's axis say little.", "The remaining notes are on the crystal's structure and ground state.", "Few compounds of Pa have been made, so a missing competing phase is likelier than usual.", "Without spin–orbit coupling, a narrow gap in r²SCAN+rVV10 of a compound of Sb, Te, Hg or Tl can be too wide as well as too narrow.", "With spin–orbit coupling a gap in r²SCAN+rVV10 is usually too narrow, so it needn't be nearer the real one than the gap without."], "structure": {"cell": {"a": 7.801, "b": 10.847, "c": 7.452, "beta": 105.94}, "sites": [["Rb", "2a", 0, 0, 0], ["Pa", "4b", 0.1162, 0.2501, 0.5016], ["Sb", "2a", 0.4534, 0, 0.8379], ["S", "2a", 0.1516, 0, 0.6306], ["S", "2a", 0.649, 0, 0.6344], ["S", "4b", 0.316, 0.149, 0.3024], ["S", "4b", 0.3155, 0.3988, 0.3208], ["S", "4b", 0.436, 0.2424, 0.7682]], "relaxed_in": "r²SCAN+rVV10", "starting_structure": "a guess, made by putting other elements into another crystal's structure, and relaxing or resizing it with learned potentials"}, "values": {"sites": {"Sb": {"isomer_shift_mm_per_s": -4.06, "quadrupole_coupling_mm_per_s": 10.19, "Vzz_1e21_V_per_m2": -23.2, "asymmetry": 0.9, "Vzz_axis": "at 51° to its shortest bond (to S)"}}}, "ground_state": {"method": "r²SCAN+rVV10", "program": "dft", "energy_above_hull_meV_per_atom": 2, "magnetic_order": "none"}, "notes_on_the_results": {"notes": ["By Löwdin's projections, Sb's valence shell holds 1.77 s and 2.42 p electrons, of which the p orbital along the axis of Vzz holds 0.97 electrons, and the two across it 0.73 each on average. These counts move charge from anions to cations, so they compare only between sites with like neighbours, and to about 0.03 electron. In our tests such counts followed large changes of a gradient, but not always those of about 10%. In a few test crystals an s electron was worth about −19 mm/s of shift, and a p electron +1."]}, "run_times": {"this_property": ["r²SCAN+rVV10 single point with electric field gradients (12 atoms, 128 k-points): 21 s on 16 vCPUs (Intel Xeon).", "r²SCAN+rVV10 single point (12 atoms, 128 k-points): 33 s on 16 vCPUs (Intel Xeon).", "Together these used 14 vCPU-minutes."]}}